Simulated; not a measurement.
{"formula": "C15H10BrClO", "space_group": "P-1", "property": "electric field gradients and quadrupole couplings", "method": {"name": "r²SCAN+rVV10", "program": "dft", "known_error": "In our tests on 74 crystals, 83 quadrupole couplings of various elements lay typically 10% from the measured ones, and within 25% four times in five, though small ones can be far off."}, "notes": ["The gradients are for atoms at rest. Vzz is the tensor's principal value of largest size. A coupling is the size of eQVzz/h, for the isotope's tabulated quadrupole moment Q (Stone, IAEA, INDC(NDS)-0833, 2021). A site's number counts its element's sites in the structure's order.", "Our tests had no ²H. Where water or a CH₃, NH₃ or NH₄ group turns, a measured coupling is an average, and can be far smaller.", "The remaining notes are on the crystal's structure and ground state.", "In a crystal of molecules, the gap in r²SCAN+rVV10 was typically 35 to 45% narrower than by G₀W₀ in our tests."], "structure": {"cell": {"a": 5.872, "b": 7.126, "c": 14.536, "alpha": 87.69, "beta": 83.48, "gamma": 87.53}, "sites": [["C", "2i", 0.0017, 0.0576, 0.1594], ["C", "2i", 0.1027, 0.0852, 0.3418], ["C", "2i", 0.1046, 0.9825, 0.6771], ["C", "2i", 0.155, 0.9998, 0.7677], ["C", "2i", 0.2025, 0.509, 0.7551], ["C", "2i", 0.2121, 0.1286, 0.176], ["C", "2i", 0.2526, 0.4435, 0.8421], ["C", "2i", 0.2603, 0.1379, 0.268], ["C", "2i", 0.3437, 0.2342, 0.0138], ["C", "2i", 0.363, 0.6484, 0.2235], ["C", "2i", 0.365, 0.494, 0.6783], ["C", "2i", 0.3805, 0.1923, 0.1022], ["C", "2i", 0.4193, 0.5847, 0.3095], ["C", "2i", 0.4674, 0.7065, 0.0545], ["C", "2i", 0.4704, 0.3645, 0.8532], ["H", "2i", 0.0388, 0.9544, 0.911], ["H", "2i", 0.0349, 0.5721, 0.7465], ["H", "2i", 0.1401, 0.0951, 0.4126], ["H", "2i", 0.1224, 0.4562, 0.9008], ["H", "2i", 0.174, 0.2272, 0.9918], ["H", "2i", 0.1949, 0.7098, 0.2142], ["H", "2i", 0.3154, 0.0583, 0.7799], ["H", "2i", 0.3251, 0.5423, 0.6102], ["H", "2i", 0.4227, 0.1912, 0.2817], ["H", "2i", 0.448, 0.7877, 0.8793], ["O", "2i", 0.2656, 0.7166, 0.0387], ["Br", "2i", 0.1972, 0.602, 0.4151], ["Cl", "2i", 0.3061, 0.0473, 0.5864]], "relaxed_in": "r²SCAN+rVV10", "starting_structure": "a measured one from the Crystallography Open Database"}, "values": {"sites": {"C1": {"Vzz_1e21_V_per_m2": 3.11, "asymmetry": 0.03}, "C2": {"Vzz_1e21_V_per_m2": 2.67, "asymmetry": 0.26}, "C3": {"Vzz_1e21_V_per_m2": -3.67, "asymmetry": 0.53}, "C4": {"Vzz_1e21_V_per_m2": 2.6, "asymmetry": 0.28}, "C5": {"Vzz_1e21_V_per_m2": 3.15, "asymmetry": 0.07}, "C6": {"Vzz_1e21_V_per_m2": 2.57, "asymmetry": 0.24}, "C7": {"Vzz_1e21_V_per_m2": 3.27, "asymmetry": 0.1}, "C8": {"Vzz_1e21_V_per_m2": 3.15, "asymmetry": 0.06}, "C9": {"Vzz_1e21_V_per_m2": 2.28, "asymmetry": 0.48}, "C10": {"Vzz_1e21_V_per_m2": 2.89, "asymmetry": 0.23}, "C11": {"Vzz_1e21_V_per_m2": 2.97, "asymmetry": 0.24}, "C12": {"Vzz_1e21_V_per_m2": 4.06, "asymmetry": 0.32}, "C13": {"Vzz_1e21_V_per_m2": -3.5, "asymmetry": 0.63}, "C14": {"Vzz_1e21_V_per_m2": 4.44, "asymmetry": 0.19}, "C15": {"Vzz_1e21_V_per_m2": 2.56, "asymmetry": 0.28}, "H1": {"Vzz_1e21_V_per_m2": 2.85, "asymmetry": 0.08, "isotope": "2H", "quadrupole_coupling_size_MHz": 0.197, "highest_NQR_line_MHz": 0.152}, "H2": {"Vzz_1e21_V_per_m2": 2.86, "asymmetry": 0.05, "isotope": "2H", "quadrupole_coupling_size_MHz": 0.198, "highest_NQR_line_MHz": 0.151}, "H3": {"Vzz_1e21_V_per_m2": 2.85, "asymmetry": 0.07, "isotope": "2H", "quadrupole_coupling_size_MHz": 0.197, "highest_NQR_line_MHz": 0.151}, "H4": {"Vzz_1e21_V_per_m2": 2.82, "asymmetry": 0.08, "isotope": "2H", "quadrupole_coupling_size_MHz": 0.195, "highest_NQR_line_MHz": 0.15}, "H5": {"Vzz_1e21_V_per_m2": 2.81, "asymmetry": 0.08, "isotope": "2H", "quadrupole_coupling_size_MHz": 0.194, "highest_NQR_line_MHz": 0.149}, "H6": {"Vzz_1e21_V_per_m2": 2.83, "asymmetry": 0.05, "isotope": "2H", "quadrupole_coupling_size_MHz": 0.196, "highest_NQR_line_MHz": 0.149}, "H7": {"Vzz_1e21_V_per_m2": 2.86, "asymmetry": 0.06, "isotope": "2H", "quadrupole_coupling_size_MHz": 0.198, "highest_NQR_line_MHz": 0.151}, "H8": {"Vzz_1e21_V_per_m2": 2.84, "asymmetry": 0.06, "isotope": "2H", "quadrupole_coupling_size_MHz": 0.197, "highest_NQR_line_MHz": 0.15}, "H9": {"Vzz_1e21_V_per_m2": 2.85, "asymmetry": 0.06, "isotope": "2H", "quadrupole_coupling_size_MHz": 0.197, "highest_NQR_line_MHz": 0.151}, "H10": {"Vzz_1e21_V_per_m2": 2.75, "asymmetry": 0.03, "isotope": "2H", "quadrupole_coupling_size_MHz": 0.19, "highest_NQR_line_MHz": 0.144}, "O": {"Vzz_1e21_V_per_m2": -17.3, "asymmetry": 0.14, "isotope": "17O", "quadrupole_coupling_size_MHz": 10.7, "highest_NQR_line_MHz": 3.2}, "Br": {"Vzz_1e21_V_per_m2": 73.7, "asymmetry": 0.11, "isotope": "79Br", "quadrupole_coupling_size_MHz": 550, "highest_NQR_line_MHz": 276}, "Cl": {"Vzz_1e21_V_per_m2": 34.5, "asymmetry": 0.16, "Vzz_axis": "towards a neighbouring C", "isotope": "35Cl", "quadrupole_coupling_size_MHz": 68.1, "highest_NQR_line_MHz": 34.2}}}, "ground_state": {"method": "r²SCAN+rVV10", "program": "dft", "energy_above_hull_meV_per_atom": 217, "magnetic_order": "none"}, "notes_on_the_results": {"notes": ["By Löwdin's projections, Cl's p orbital along the axis of Vzz holds 1.28 electrons, and the two across it 1.93 each on average. These counts move charge from anions to cations, so they compare only between sites with like neighbours, and to about 0.03 electron. In our tests such counts followed large changes of a gradient, but not always those of about 10%."]}, "run_times": {"this_property": ["r²SCAN+rVV10 single point with electric field gradients (56 atoms, 72 k-points): 21 s on 16 vCPUs (AMD EPYC).", "r²SCAN+rVV10 single point (56 atoms, 72 k-points): 40 s on 16 vCPUs (AMD EPYC).", "Together these used 16 vCPU-minutes."]}}